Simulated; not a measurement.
{"formula": "Rb2LiAs", "space_group": "Cmcm", "property": "effective masses", "method": {"name": "r²SCAN+rVV10 without spin–orbit coupling or phonons, as the bare bands' conductivity masses, averaged over each edge's carriers at 300 K", "program": "The DFT code and BoltzTraP2 26.3.1", "known_error": "We have no test on bands as narrow as its holes', whose masses depend strongly on the functional, and whose real carriers often hop as small polarons, while in our tests the electrons' masses of 12 semiconductors were 8% off HSE06's."}, "notes": ["A carrier's mass is the harmonic mean over directions.", "The distance to the next band is the least at one k-point, among the states within 0.1 eV of the edge.", "Coordinates of k are in the reciprocal axes of the conventional cell."], "caution": "Some of these results are doubtful; see the notes after them.", "structure": {"cell": {"a": 10.527, "b": 8.178, "c": 6.152}, "sites": [["Rb", "8g", 0.1668, 0.3664, 0.25], ["Li", "4a", 0, 0, 0], ["As", "4c", 0, 0.7631, 0.25]], "relaxed_in": "r²SCAN+rVV10", "starting_structure": "a calculated one, made by putting other elements into a structure from the Materials Project or the Crystallography Open Database and relaxing it with the learned potential PET-OMat"}, "values": {"electron_mass_mₑ": 0.2, "electron_masses_by_direction_mₑ": {"along a": 0.19, "along c": 0.2, "along b": 0.22}, "electron_density_of_states_mass_mₑ": 0.2, "effective_density_of_conduction_states_at_300_K_per_cm3": 2.2e+18, "conduction_bottom_at": "Γ", "distance_to_the_next_conduction_band_eV": 0.75, "hole_mass_mₑ": 4.6, "hole_masses_by_direction_mₑ": {"along c": 3.4, "along a": 4.3, "along b": 8.5}, "hole_density_of_states_mass_mₑ": 13, "effective_density_of_valence_states_at_300_K_per_cm3": 1.2e+21, "valence_top_at": "near k = (0.38, 0.01, 0.39)", "distance_to_the_next_valence_band_eV": 0.0}, "ground_state": {"method": "r²SCAN+rVV10", "program": "dft", "energy_above_hull_meV_per_atom": 0, "magnetic_order": "none"}, "notes_on_the_results": {"notes": ["HSE06 puts the valence top at zone-boundary point k = (1, 0, 0), so the holes' masses may differ from these.", "The remaining notes are on the crystal's structure and ground state.", "At its size, the gap in r²SCAN+rVV10 is typically 20 to 40% too narrow, by our tests, and can be under half the real one."]}, "run_times": {"this_property": ["r²SCAN+rVV10 single point with band energies, 2 runs (8 atoms, 36 k-points): 11 s (bands at 42 k-points) and 11 s (bands at 1 k-point) on 4 vCPUs (Intel Xeon).", "r²SCAN+rVV10 single point with band energies, 5 runs (8 atoms, 36 k-points): from 9 s to 12 s (both of those: bands at 320 k-points) on 16 vCPUs (Intel Xeon), summing to 53 s.", "BoltzTraP2, band interpolation and Boltzmann transport (8 atoms, 6 bands, 642 irreducible k-points): 14 s on 4 vCPUs (AMD EPYC).", "Together these used 17 vCPU-minutes."]}}